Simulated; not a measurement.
{"formula": "AgAlO2", "space_group": "R-3m", "property": "point defect", "of": {"defect": "Ag vacancy"}, "method": {"name": "r²SCAN supercell at one k-point, searched from several starting structures in PBEsol, corrected for its size, and set against HSE06's band edges", "program": "VASP 6.6.1, with our DFT code for the band edges and the permittivity, and pydefect 0.10.1 for the correction", "known_error": "This sort of defect wasn't checked systematically, but donors' levels deeper than 0.1 eV were 0.4 eV from measured ones on average, and anion vacancies' 0.6 eV; formation energies were 0.5 eV off for Schottky and Frenkel pairs, nearly all in halides, and a like calculation of neutral oxygen vacancies was 0.8 eV off."}, "notes": ["Charges from +1 to −1 were calculated, in a supercell of 72 atoms whose images lie 9.5 Å apart. There, at one mean-value k-point, away from Γ, VASP relaxed seven defect structures with PBEsol, and then, with r²SCAN, the best at each charge that the defect held. A relaxation stops, often at its first step in the second functional, once it is predicted to gain under 4 meV more in the first or 8 meV in the second, and that gain is counted. One that runs out of steps may have up to 50 meV left. The size correction (after Kumagai and Oba) uses a static permittivity of 8.1 to 11.0 by axis.", "The remaining notes are on the crystal's structure and ground state.", "r²SCAN puts Cu's and Ag's filled d levels too high, so such a compound's gap is typically 0.8 to 1.5 eV too narrow, and can close."], "caution": "Some of these results are doubtful; see the notes after them.", "values": {"host_band_gap_eV": 2.8, "stable_charges": [0, -1], "transition_levels": [{"charges": "0/-1", "above_valence_band_eV": 0.15, "below_conduction_band_eV": 2.65, "kind": "shallow acceptor"}], "formation_energy_with_fermi_level_at_valence_band_top_eV": {"0": 2.08, "-1": 2.23}, "formation_energy_with_fermi_level_in_mid_gap_eV": 0.83, "growth_for_these_energies": {"chemical_potentials_from_elements_at_0_K_eV": {"Ag": 0.0}, "in_equilibrium_with": ["elemental Ag", "solid Al₂O₃ from the Materials Project"]}}, "structure": {"cell": {"a": 2.88, "c": 18.39}, "sites": [["Ag", "3a", 0, 0, 0], ["Al", "3b", 0, 0, 0.5], ["O", "6c", 0, 0, 0.1148]], "relaxed_in": "r²SCAN", "starting_structure": "a calculated one from the Materials Cloud three-dimensional crystals database, as copied in the data set Massive Atomic Diversity"}, "ground_state": {"method": "r²SCAN", "program": "our DFT code", "energy_above_hull_meV_per_atom": 0, "magnetic_order": "none"}, "notes_on_the_results": {"notes": ["Aligned by the mean electrostatic potential, HSE06's valence-band top lies 0.72 eV below r²SCAN's, and its conduction-band bottom 0.23 eV above r²SCAN's, whose gap is 1.86 eV with the supercell's settings. Unless it is said below, a deep level stays put while those edges move, so its depth changes by that edge's shift.", "The level (0/−1) is shallow: no deeper state of its hole was found by a search that began in PBEsol, and a hydrogen-like model with a calculated band mass of 1.1 free-electron masses binds it by roughly 0.15 eV.", "At a charge of −1, its 2 nearest O (at first 2.11 Å away) move by under 0.05 Å on average.", "By these energies the crystal can't form from O₂ at 1000 K and 1 bar (−1.10 eV for O), so the growth that needs the least of that gas is taken, whether or not it is the best.", "With the Fermi level at the valence-band top, the formation energy is 2.39 eV at a charge of +1. By these runs that charge is never stable, and in a larger cell the defect may not keep it.", "With the Fermi level less than 0.57 eV below the conduction-band bottom its energy is below zero, so it would form until it had pushed the Fermi level back.", "HSE06 often makes so wide a gap too narrow, by a few tenths of an eV or, in the widest, by over 2 eV, so levels may lie further from one edge or both than is given, and one just inside the true gap may be missed. The edges' error also passes into the formation energies of charged states, and of those with a shallow or localised carrier."]}, "run_times": {"this_property": ["Our DFT code, r²SCAN single point (4 atoms, 256 k-points): 3 s on 4 vCPUs (AMD EPYC).", "Our DFT code, HSE06 single point with band energies (4 atoms, 256 k-points, bands at 2 k-points): 15 s on 16 vCPUs (AMD EPYC).", "Our DFT code, r²SCAN single point with band energies (4 atoms, 400 k-points, bands at 4 k-points): 5 s on 4 vCPUs (AMD EPYC).", "Our DFT code, r²SCAN DFPT Γ-point phonons, permittivity and Born charges with their ground state (4 atoms, 256 k-points, 256-point k-mesh for the density and further k-points of its own for the field's response): 12 s on 4 vCPUs (AMD EPYC).", "pydefect, finite-size charge corrections, 10 runs: 2 to 3 s each on 4 vCPUs, summing to 26 s.", "Its runs, timed or not, include those on the perfect crystal, and any on an element, but not those behind its hull of competing phases."]}}